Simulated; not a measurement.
{"formula": "Ni3OF5", "space_group": "Amm2", "property": "altermagnetism and spin splitting", "method": {"name": "r²SCAN+U (U = 2.4 eV on Ni)", "program": "dft", "known_error": "Its classing of a given order agreed with a second analysis for all 137 antiferromagnets in our tests, so it is as sure as the calculated order and structure."}, "notes": ["These values belong to the calculated collinear order, which may well not be the real one, and another order would have others.", "The remaining notes are on the crystal's structure and ground state.", "In our tests on five chlorides and bromides, the gap in r²SCAN with a U was up to 1.5 eV too narrow. We have tested no fluoride, whose gap may be several eV too narrow.", "r²SCAN+U can choose the wrong magnetic order, or give one to a crystal that really has none."], "structure": {"cell": {"a": 9.164, "b": 6.65, "c": 6.508}, "sites": [["Ni", "2a", 0, 0, 0], ["Ni", "2b", 0.5, 0, 0.4969], ["Ni", "4c", 0.1712, 0, 0.4986], ["Ni", "4c", 0.3332, 0, 0.0178], ["O", "4c", 0.3336, 0, 0.3112], ["F", "2a", 0, 0, 0.3046], ["F", "2a", 0, 0, 0.6944], ["F", "4c", 0.3348, 0, 0.7095], ["F", "4e", 0.5, 0.1978, 0.0085], ["F", "8f", 0.1664, 0.1976, 0.0039]], "relaxed_in": "r²SCAN+U (U = 2.4 eV on Ni)", "starting_structure": "a calculated one from the Alexandria database"}, "values": {"is_altermagnet": false, "largest_spin_moment_within_a_sphere_μB": 1.81}, "ground_state": {"method": "r²SCAN+U", "program": "dft", "energy_above_hull_meV_per_atom": 68, "magnetic_order": "antiferromagnetic"}, "notes_on_the_results": {"notes": ["In the calculated order, spins are parallel out to 3.62 Å, and opposed in all of the Ni3–Ni4 pairs at 3.64 Å and in all of the Ni2–Ni4 pairs at 3.66 Å. An element's sites are numbered as they come in the structure. The real crystal's pattern can be another.", "It isn't an altermagnet, since a translation takes one spin's atoms to the other's, which makes the two spins' bands the same at every k-point. None of the orders that were searched is one."]}}